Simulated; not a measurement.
{"formula": "Ti3IrPdIn3", "space_group": "P-6", "property": "magnetic ground state among collinear orders", "method": {"name": "r²SCAN", "program": "dft", "known_error": "On metals with no moment on V to Ni or in an f shell in our tests, it told rightly whether a magnet has a net moment or is an antiferromagnet in 4 of 7, gave moments to 7 of 18 that have no magnetic order, and made weak magnets' moments several times too large. Its competing phases and elements may have used any of our builds. Put on one zero, their energies agreed within 0.13 meV per atom in nine of ten, but about one magnetic run in fifty ended in another state."}, "notes": ["The moments are spins alone, and a site's is that within a sphere whose radius is about 0.4 of its atom's shortest bond.", "The values with spin–orbit coupling rest on a further run, with no atom moved and the spins started along c. All the others leave it out."], "caution": "Some of these results are doubtful; see the notes after them.", "values": {"magnetic_order": "ferrimagnetic", "kind_of_order_is_decided_in_this_method": false, "net_moment_μB_per_formula_unit": 0.09, "magnetisation_T": 0.007, "site_moments_μB": {"Ti": [0.42, 0.0, -0.36]}, "spin_polarisation_at_fermi_level_percent": -9, "with_spin_orbit": {"sizes_of_spin_moments_μB": {"Ti": {"from": 0.01, "to": 0.41}}, "net_spin_moment_μB_per_formula_unit": 0.07}, "without_it_on_the_same_k_points": {"sizes_of_spin_moments_μB": {"Ti": {"from": 0.02, "to": 0.42}}, "net_spin_moment_μB_per_formula_unit": 0.07}, "list_of_orders": [{"order": "spins opposed in 2/3 of the Ti–Ti pairs at 3.71 Å, 2/3 at 4.01 Å and 2/3 at 5.24 Å", "energy_meV_per_magnetic_atom": -1.5}, {"order": "spins opposed in none of the Ti–Ti pairs at 3.71 Å, all at 4.01 Å and all at 5.24 Å", "energy_meV_per_magnetic_atom": -1.1}, {"order": "spins opposed in none of the Ti–Ti pairs at 3.71 Å, none at 4.01 Å and all at 5.24 Å", "energy_meV_per_magnetic_atom": -0.4}, {"order": "parallel spins", "energy_meV_per_magnetic_atom": 0}]}, "structure": {"cell": {"a": 7.384, "c": 3.036}, "sites": [["Ti", "3j", 0.0696, 0.3196, 0], ["Ir", "1b", 0, 0, 0.5], ["Pd", "1d", "1/3", "2/3", 0.5], ["In", "3k", 0.4324, 0.3415, 0.5]], "relaxed_in": "r²SCAN", "starting_structure": "a calculated one from the Open Quantum Materials Database"}, "ground_state": {"method": "r²SCAN", "program": "dft", "energy_above_hull_meV_per_atom": 12}, "notes_on_the_results": {"notes": ["Another order lies about as low in the rougher runs, and the net moment is small, so the kind of order isn't decided.", "By their coarse meshes of k-points, the list's energies can be several meV off.", "The polarisation is averaged over about 0.1 eV, and is negative since it favours the minority spin.", "Spins are parallel out to 3.04 Å, and opposed in all of the Ti–Ti pairs at 3.72 Å and in all at 4.01 Å. DFT often gives a metal weak moments that the real one lacks, so this one's may not be real.", "This is the lowest state found from seven collinear starts. The list's distances and energies, per magnetic atom, are from rougher runs with fewer k-points, on the structure relaxed from parallel spins. The order that ends lowest has all at 3.71 Å, all at 4.01 Å and all at 5.24 Å opposed. With the two compared states relaxed and with the full k-points, this state lies 7.0 meV per magnetic atom below parallel spins. The list leaves out the state without moments, which lies at +2.2. The atoms that count as magnetic here are 2/3 of the Ti.", "In its magnetic order, a distortion strains the crystal by up to 0.3% and shifts atoms by up to 0.04 Å, which is averaged out in the structure that is given."]}}